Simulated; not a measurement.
{"fragment": "AlCl3", "formula": "AlCl3", "covered_by": "Al*, 13 in the cell, or 14.3 a nm²", "face": "CoAl(110)", "about": "Part of a network of reactions for the thermal atomic layer deposition of CoAl on itself. The slab was cut from the crystal at rev-vdW-DF2's lattice (a = 2.839 Å), and is 6.2 Å thick, with its lowest 50% of atoms held and Al and Co outermost. It's the face that NiAl and RhAl have lowest in rev-vdW-DF2, and its surface energy is 5% above that of CoAl's own lowest, (210), at the middle of the film's range of chemical potentials. In rev-vdW-DF2's tests of this slab with Cl, CO and an adatom, a finer k-mesh than the energies' moved an energy of adsorption by up to 0.02 eV (0.8%), a wider cell (where the site was the same) by 0.006 eV (0.3%), and more held layers by 0.04 eV (1.9%), where the percentages are of those energies' mean size. The clean slab has no moment in rev-vdW-DF2, but r²SCAN+rVV10 has a magnetic state that is 41 meV an atom lower, which isn't used.", "method": "Plane-wave PAW DFT in our DFT code. rev-vdW-DF2 made the structures and vibrations, from starts that learned potentials proposed, and r²SCAN+rVV10, optB88-vdW and RPBE are single points on those structures. optB88-vdW is close kin to rev-vdW-DF2, so their agreement shows little. RPBE has no dispersion, so it binds large fragments too weakly, to the slab and to each other. A star marks what is adsorbed. Energies are electronic, with no zero-point energy unless they say so. PET-MAD ran with D3 dispersion. The slab is Al32Co32, with its lowest 32 atoms held, in a cell of 0.91 nm² by 25 Å, with a dipole correction. Its k-mesh is 2×2 shifted for structures and 3×3 shifted for energies, which are extrapolated from a Gaussian smearing of 0.2 eV. Each energy had a search for lower electronic states. rev-vdW-DF2's also tested for a magnet, and the other methods have spin only where it found one. In a bond or a structure the slab's atoms are marked (s) and the layer's (l), and z is from the slab's highest atom under the layer alone. Atoms count as bonded within 1.22 times the sum of their covalent radii plus 0.1 Å, and hollows of different stacking aren't told apart. Wavenumbers are with the slab held still, so by the reduced mass the stretch of a bond to one of its atoms is too low, by up to about half where that atom is much the lighter. The layer is held still too, so the stretch of a heavy atom's bond to one of its light atoms can be several times too low. The layer serves as the surface. Its atoms stay near their places in the lowest arrangement found in which all touch the slab, and none of the slab's moves by over about 1.8 Å. Each energy is taken against that layer alone. Whatever the equation names is added to the whole layer. Whether such a layer would form, or last at a process's temperature, isn't tested here.", "the_layer_alone_in_rev-vdW-DF2": {"copies_by_their_bonds": {"Al to 2 Al and 2 Co": 8, "Al to 2 Al": 3, "no bond to the slab": 2}, "contacts_of_bonding_length_between_copies": {"Al–Al": 30}}, "known_errors": ["Against 9 binding energies of H, O and small molecules on Ru, Rh and Ir, derived from measurements, the mean absolute error was 0.33 eV (29% of the mean size) in rev-vdW-DF2, 0.49 (43%) in r²SCAN+rVV10, 0.33 (29%) in optB88-vdW and 0.29 (25%) in RPBE. In rev-vdW-DF2, all of them were too strong. RPBE's error is mostly that of NH₃ and two alkanes, which it binds too weakly or not at all. In rev-vdW-DF2, 7 differences between them of over 0.2 eV (0.61 on average) were 25% off, and 100% had the right sign. So rev-vdW-DF2 missed our pass mark (0.2 eV and 25%, with differences under 50% off and 85% right in sign). Trends between faces are barely tested. No measured case had a halogen, a precursor or a large ligand, or was on Mo or a compound.", "In all 26 whole reactions that were checked against tabulated enthalpies (of metal halides, carbonyls and RuO₄), all four methods put the way from the gaseous precursor to the film too far uphill, by a mean 1.6 to 1.9 eV a molecule (47% to 57% of the mean size). Their spread doesn't show this error, and how it's shared among the steps is unknown.", "That check is of clean faces. Among spectators only two values were checked, water's binding among O on Ru and CO's barrier to burning among O on Rh (with 0.44 of a layer, against the measured 0.5), and the mean absolute error was 0.18 eV (20% of the mean size) in rev-vdW-DF2, 0.33 (37%) in r²SCAN+rVV10, 0.18 (21%) in optB88-vdW and 0.27 (30%) in RPBE. These are too few for a pass.", "A lower arrangement may exist. A fragment that is no step's reactant has seldom had such a start.", "Of 161 random states and tops on covered faces, a search twice as long from another seed found one lower by over 0.1 eV for 29 (18%), by 1.12 eV at most, and only a higher one for 25. It found one for 1 of the 2 that had none.", "In 14 random cases with no spin in the narrower cells, VASP's r²SCAN+rVV10 gave the saddles' heights over their two ends within 0.008 eV of this program's on average (1.0% of their mean size), and 0.04 eV at worst."], "search": "The learned potential PET-MAD relaxed 112 starts, and then 64 changes to the lowest. The starts brought the free molecule down onto the layer, and as that could bond its centre to the surface, 48 more were docked. Another learned potential relaxed the lowest again, with more starts. DFT relaxed 5 of the proposed structures.", "reaction": "AlCl3(g) → AlCl3*", "its_energy_eV": {"covered": {"rev-vdW-DF2": -2.34, "r²SCAN+rVV10": -2.36, "optB88-vdW": -2.36, "RPBE": -1.62, "range": "0.74 eV, 34% of their mean size (0.02 eV without RPBE)", "signs": "agree"}}, "in_rev-vdW-DF2": {"bonded": "Al to 5 Al; Cl to 1 Al (×3)", "bonds_to_the_slab_Å": {"Al1–Al(l)": [2.73, 2.73, 3.08, 3.11, 3.11], "Cl2–Al(l)": [2.39], "Cl3–Al(l)": [2.39], "Cl4–Al(l)": [2.43]}, "own_bonds_Å": {"Al1–Cl2": 2.34, "Al1–Cl3": 2.34, "Al1–Cl4": 2.32}, "bader_charge_e": -1.28, "bader_charges_e": {"Al1": 1.3, "Cl2": -0.86, "Cl3": -0.86, "Cl4": -0.86}, "work_function_eV": {"the_layer_alone": 4.09, "with_it": 4.52}, "structure_Å": "Al1 0.00 0.00 4.21; Cl2 1.80 0.84 5.45; Cl3 -0.19 -1.98 5.45; Cl4 -1.69 1.19 5.26; Al(l) 2.58 1.46 3.28; Al(l) 0.32 1.42 1.90; Al(l) -2.30 1.63 2.95; Al(l) -0.51 -2.92 3.28; Al(l) -1.24 -0.78 1.90"}, "notes": ["So that value says nothing of the layer's effect, and isn't given."], "run_times": ["a search for a fragment's layers with the learned potential PET-MAD (84 atoms): 1,540 s on 16 vCPUs (AMD EPYC).", "anneals by molecular dynamics, and relaxations with a learned potential, and not DFT (77 atoms): 107 s on one shared H100.", "relaxations with a learned potential, and not DFT, 2 runs (77 to 81 atoms): 1 to 8 s each on one shared H100.", "rev-vdW-DF2 relaxation of a slab in our DFT code, 10 runs (77 to 81 atoms): 36 to 125 s each on 16 vCPUs (AMD EPYC, Intel Xeon).", "rev-vdW-DF2 single point on a slab in our DFT code, with a search for lower electronic states, 4 runs (77 to 81 atoms): 25 to 481 s each on 16 vCPUs (AMD EPYC).", "a search for a fragment's poses with the learned potential PET-MAD (81 atoms): 542 s on 16 vCPUs (AMD EPYC).", "r²SCAN+rVV10 single point on a slab in our DFT code, with a search for lower electronic states, 2 runs (77 to 81 atoms): 115 to 182 s each on 16 vCPUs (AMD EPYC, Intel Xeon).", "optB88-vdW single point on a slab in our DFT code, with a search for lower electronic states, 2 runs (77 to 81 atoms): 29 to 32 s each on 16 vCPUs (AMD EPYC).", "RPBE single point on a slab in our DFT code, with a search for lower electronic states, 2 runs (77 to 81 atoms): 27 to 29 s each on 16 vCPUs (AMD EPYC).", "rev-vdW-DF2 force constants of an adsorbate by finite differences in our DFT code (81 atoms): 192 s on 16 vCPUs (AMD EPYC)."]}